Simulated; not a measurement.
{"material": "amorphous Hf₅₂Nb₂₃Al₁₄La₁₁ oxide", "nominal_atomic_percent": {"Al": 4.68, "Hf": 17.39, "La": 3.68, "Nb": 7.69, "O": 66.56}, "how_its_cells_were_made": "The learned potential PET-MAD-S 1.6 cooled 6 melts of about 100 atoms (starting temperature 4100 to 4400 K) at 91 to 97 K/ps, with its pressure corrected to DFT's, to 45% of their starting temperature, and then to 300 K in a few ps. VASP, in r²SCAN+rVV10 without spin, then relaxed each glass's atoms and volume at 0 K. Springs kept the hot anions from pairing. So fast a quench leaves more disorder than a real glass has, and the composition may really crystallise or unmix.", "cell": "Number 6 of 6. One cell's values scatter about the glass's.", "atoms_in_the_cell": {"Al": 5, "Hf": 17, "La": 4, "Nb": 7, "O": 65}, "structure": {"method": "A learned potential's quench, last relaxed in r²SCAN+rVV10 by our DFT code.", "cubic_cell_side_angstrom": 10.662, "positions_angstrom": {"Al": [[0.23, 3.58, 0.15], [10.4, 5.54, 4.92], [9.82, 2.82, 6.04], [1.19, 3.02, 4.29], [1.61, 8.23, 5.49]], "Hf": [[1.64, 4.59, 7.68], [6.84, 6.86, 10.41], [1.72, 10.22, 3.15], [7.52, 7.61, 5.49], [3.51, 7.7, 8.52], [5.12, 5.3, 2.66], [9.04, 5.2, 2.21], [0.13, 10.0, 10.32], [1.9, 6.21, 3.23], [9.21, 8.46, 2.34], [5.08, 8.59, 2.41], [6.84, 1.72, 7.29], [6.23, 9.31, 7.95], [4.59, 6.59, 5.61], [3.2, 10.3, 0.11], [7.46, 4.76, 8.08], [7.16, 4.48, 4.89]], "La": [[9.63, 10.35, 5.54], [5.81, 2.76, 10.3], [9.21, 1.47, 2.27], [2.54, 0.62, 7.19]], "Nb": [[4.24, 3.35, 6.22], [1.16, 6.9, 10.64], [7.07, 10.21, 0.32], [9.86, 1.84, 8.69], [9.78, 7.44, 7.74], [3.19, 2.78, 1.91], [5.79, 0.8, 4.45]], "O": [[8.3, 6.83, 1.22], [0.2, 8.57, 6.55], [3.97, 6.94, 3.65], [6.38, 2.67, 5.4], [8.74, 1.51, 6.73], [0.06, 5.92, 7.8], [0.37, 1.82, 7.16], [9.02, 10.06, 0.83], [8.13, 2.79, 8.86], [7.09, 9.06, 1.93], [1.68, 10.23, 5.25], [3.85, 1.55, 0.51], [1.77, 0.07, 9.29], [10.31, 2.06, 4.52], [0.43, 4.1, 5.96], [1.42, 10.62, 1.11], [10.16, 6.71, 3.11], [1.7, 8.28, 3.68], [9.02, 4.6, 4.16], [5.38, 7.3, 8.95], [6.71, 4.93, 10.02], [3.07, 7.89, 6.51], [7.18, 1.32, 0.87], [1.83, 3.36, 0.84], [0.72, 4.55, 3.47], [6.55, 5.7, 6.5], [6.63, 10.61, 6.35], [3.58, 5.26, 6.82], [0.2, 8.27, 0.99], [5.34, 9.66, 4.06], [4.69, 1.71, 3.3], [3.0, 3.01, 7.8], [6.42, 6.56, 4.13], [8.21, 8.66, 7.12], [1.31, 6.42, 5.23], [7.51, 0.88, 3.81], [10.34, 10.11, 3.15], [8.45, 8.73, 4.21], [5.45, 6.82, 1.32], [6.48, 0.52, 8.99], [0.03, 5.45, 0.33], [2.64, 8.39, 10.18], [4.96, 4.62, 4.77], [8.26, 6.49, 8.75], [2.35, 6.55, 1.32], [10.36, 1.67, 10.54], [0.38, 3.57, 9.02], [5.77, 3.42, 7.86], [3.4, 9.63, 2.12], [0.08, 8.18, 9.23], [9.61, 10.66, 8.75], [4.21, 9.67, 8.41], [7.03, 4.5, 2.73], [4.77, 3.87, 1.27], [2.72, 2.99, 5.24], [5.69, 8.1, 6.36], [7.35, 8.8, 9.67], [8.43, 3.92, 6.51], [9.52, 3.52, 1.32], [3.19, 4.51, 2.96], [4.62, 1.4, 6.35], [1.91, 1.8, 3.1], [9.17, 6.53, 5.88], [2.23, 6.09, 9.07], [5.22, 9.67, 0.51]]}}, "density": {"method": "The volume that VASP's r²SCAN+rVV10 gave after the learned potential's quench.", "known_error": "It was 4% from the measured density (root mean square) in 45 oxide glasses and dense films.", "g_per_cm3": 7.42}, "thermal_conductivity": {"method": "Calculated by the harmonic theory of Allen and Feldman, in r²SCAN+rVV10 without spin, by our plane-wave PAW DFT code. That relaxed the cell's atoms again at its volume, to 0.003 eV/Å, and found its force constants by perturbation theory, at 500 eV and Γ. They were interpolated to 4×4×4 wavevectors, with the long-ranged forces of the Born charges. A mode's diffusivity sums its couplings to the others by the heat flux, and we gave that sum's delta function a Gaussian's standard deviation of 1.2 meV, which is four spacings of the lower half of the modes. The modes have Bose–Einstein statistics, and the structure is frozen at every temperature. Anharmonicity, the long free paths of sound waves, any electrons' heat and a film's interfaces are left out.", "known_error": "It usually reads low, and it failed its check on films. For about 55 bulk oxide glasses at room temperature, it gave a median 0.8 of the measured value, and 0.65 to 1.1 for eight in ten. About a quarter of those were measured as diffusivities, which we multiplied by our own heat capacities. For 19 oxide and nitride films the median was 0.8 too, but that range was 0.5 to 1.6, and it predicted the changes between one laboratory's films no better than assuming none. In–Zn and In–Ga–Zn oxides read 0.45 to 0.75, and no oxide of Hf or Zr could be checked. Other temperatures are nearly unchecked, and the cold values can be much lower still, as Si₃N₄'s was at 100 K.", "at_300_k_w_per_m_k": 0.828, "along_x_y_and_z_at_300_k_w_per_m_k": [0.846, 0.836, 0.801], "by_temperature_w_per_m_k": {"100 K": 0.383, "150 K": 0.543, "200 K": 0.668, "250 K": 0.76, "300 K": 0.828, "400 K": 0.914, "500 K": 0.962, "600 K": 0.991}}, "dielectric_response": {"method": "Perturbation theory in r²SCAN+rVV10 by our DFT code, on a shifted 2×2×2 mesh, with the ions' part from the harmonic modes at Γ. One soft mode can dominate that part in a cell.", "known_error": "These weren't themselves checked against measurements. In 356 oxide cells both constants were a median 2% above those of a method in VASP, whose static constant erred by about 25% against measured oxides. That one was 1.6 to 1.8 times too high for five of nine films with much La or Zr, and only 0.4 to 0.6 of the four highest measured constants, those of Nb₂O₅, SrTa₂O₆, LaLuO₃ and a bismuth borate.", "electronic_dielectric_constant": 4.41, "static_dielectric_constant": 20.8, "mean_born_charges_e": {"Al": 3.2, "Hf": 5.05, "La": 4.42, "Nb": 5.8, "O": -2.46}}, "run_times": ["r²SCAN+rVV10 relaxation, perturbation theory with a field and Allen–Feldman sums in our DFT code (98 atoms): 582 s on 16 vCPUs (AMD EPYC)."]}